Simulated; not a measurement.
{"material": "amorphous Hf₅₈Al₄₂ oxide", "nominal_atomic_percent": {"Al": 15.05, "Hf": 20.79, "O": 64.16}, "how_its_cells_were_made": "The learned potential PET-MAD-S 1.6 cooled 6 melts of about 101 atoms (starting temperature 4000 to 4400 K) at 87 to 97 K/ps, with its pressure corrected to DFT's, to 45% of their starting temperature, and then to 300 K in a few ps. VASP, in r²SCAN+rVV10 without spin, then relaxed each glass's atoms and volume at 0 K. Springs kept the hot anions from pairing. So fast a quench leaves more disorder than a real glass has, and the composition may really crystallise or unmix.", "cell": "Number 4 of 6. One cell's values scatter about the glass's.", "atoms_in_the_cell": {"Al": 14, "Hf": 21, "O": 63}, "structure": {"method": "A learned potential's quench, last relaxed in r²SCAN+rVV10 by our DFT code.", "cubic_cell_side_angstrom": 10.229, "positions_angstrom": {"Al": [[6.93, 7.47, 9.45], [8.97, 1.67, 2.61], [1.61, 1.27, 3.21], [1.77, 7.94, 7.5], [3.18, 4.38, 10.1], [6.71, 9.92, 7.61], [0.63, 5.04, 9.18], [4.26, 6.9, 10.09], [0.86, 7.07, 2.38], [2.01, 6.21, 4.75], [3.69, 5.36, 2.76], [0.02, 5.21, 6.68], [1.37, 7.54, 10.15], [9.98, 10.01, 7.98]], "Hf": [[8.3, 5.1, 4.26], [6.95, 0.53, 0.84], [8.2, 2.14, 5.61], [7.78, 4.42, 1.1], [0.99, 2.61, 5.64], [3.98, 9.6, 9.07], [3.85, 1.95, 1.14], [0.74, 3.96, 1.98], [8.17, 7.9, 1.97], [8.88, 2.57, 9.0], [6.54, 9.87, 4.33], [3.68, 0.67, 5.94], [3.4, 4.79, 6.74], [5.23, 7.12, 4.98], [6.49, 5.22, 7.57], [5.74, 2.39, 8.6], [8.34, 7.78, 6.37], [0.32, 9.46, 4.66], [3.89, 8.96, 2.42], [5.74, 2.93, 3.54], [0.62, 10.11, 0.76]], "O": [[7.28, 1.03, 8.96], [8.39, 9.24, 7.78], [4.58, 8.45, 0.58], [6.98, 3.64, 4.99], [5.04, 1.43, 4.71], [1.02, 9.86, 2.81], [2.21, 8.03, 1.47], [10.1, 8.09, 1.16], [10.16, 3.94, 7.95], [4.95, 0.73, 7.58], [0.37, 8.84, 6.61], [9.94, 0.88, 9.45], [3.79, 5.62, 0.93], [8.62, 9.06, 4.66], [0.8, 8.89, 9.12], [6.43, 8.54, 6.06], [4.4, 3.23, 9.8], [1.16, 7.66, 4.07], [8.2, 2.17, 0.9], [1.82, 5.54, 2.97], [5.84, 2.16, 1.71], [2.57, 0.37, 0.16], [9.38, 6.23, 2.76], [7.43, 1.51, 3.67], [2.9, 7.54, 9.08], [7.58, 3.09, 7.41], [5.05, 3.74, 7.29], [2.2, 3.28, 0.8], [1.51, 4.73, 5.79], [0.52, 6.44, 8.01], [7.39, 8.79, 0.33], [2.56, 6.93, 6.27], [0.45, 1.77, 1.81], [1.84, 0.68, 5.02], [2.44, 4.76, 8.59], [6.79, 7.75, 3.53], [7.69, 6.39, 0.64], [9.86, 1.42, 6.96], [1.53, 2.99, 3.7], [5.06, 0.82, 10.08], [9.81, 1.37, 4.32], [4.06, 3.62, 2.65], [2.86, 2.56, 6.44], [2.87, 9.49, 7.33], [9.48, 3.86, 5.48], [1.11, 5.86, 0.47], [5.79, 8.74, 8.59], [3.8, 5.33, 4.68], [3.26, 0.8, 2.69], [8.65, 10.13, 2.0], [7.04, 6.08, 5.62], [7.84, 6.68, 8.08], [4.45, 9.13, 4.63], [5.77, 9.88, 2.4], [4.2, 7.08, 3.12], [6.72, 4.76, 2.77], [4.9, 6.2, 6.83], [7.09, 0.64, 6.15], [9.71, 4.08, 0.15], [5.62, 6.19, 9.27], [9.52, 6.34, 5.54], [9.07, 3.61, 2.78], [7.04, 3.86, 9.53]]}}, "density": {"method": "The volume that VASP's r²SCAN+rVV10 gave after the learned potential's quench.", "known_error": "It was 4% from the measured density (root mean square) in 45 oxide glasses and dense films.", "g_per_cm3": 7.97}, "thermal_conductivity": {"method": "Calculated by the harmonic theory of Allen and Feldman, in r²SCAN+rVV10 without spin, by our plane-wave PAW DFT code. That relaxed the cell's atoms again at its volume, to 0.003 eV/Å, and found its force constants by perturbation theory, at 500 eV and Γ. They were interpolated to 4×4×4 wavevectors, with the long-ranged forces of the Born charges. A mode's diffusivity sums its couplings to the others by the heat flux, and we gave that sum's delta function a Gaussian's standard deviation of 1.3 meV, which is four spacings of the lower half of the modes. The modes have Bose–Einstein statistics, and the structure is frozen at every temperature. Anharmonicity, the long free paths of sound waves, any electrons' heat and a film's interfaces are left out.", "known_error": "It usually reads low, and it failed its check on films. For about 55 bulk oxide glasses at room temperature, it gave a median 0.8 of the measured value, and 0.65 to 1.1 for eight in ten. About a quarter of those were measured as diffusivities, which we multiplied by our own heat capacities. For 19 oxide and nitride films the median was 0.8 too, but that range was 0.5 to 1.6, and it predicted the changes between one laboratory's films no better than assuming none. In–Zn and In–Ga–Zn oxides read 0.45 to 0.75, and no oxide of Hf or Zr could be checked. Other temperatures are nearly unchecked, and the cold values can be much lower still, as Si₃N₄'s was at 100 K.", "at_300_k_w_per_m_k": 0.994, "along_x_y_and_z_at_300_k_w_per_m_k": [0.97, 0.953, 1.06], "by_temperature_w_per_m_k": {"100 K": 0.402, "150 K": 0.606, "200 K": 0.774, "250 K": 0.901, "300 K": 0.994, "400 K": 1.11, "500 K": 1.18, "600 K": 1.22}}, "dielectric_response": {"method": "Perturbation theory in r²SCAN+rVV10 by our DFT code, on a shifted 2×2×2 mesh, with the ions' part from the harmonic modes at Γ. One soft mode can dominate that part in a cell.", "known_error": "These weren't themselves checked against measurements. In 356 oxide cells both constants were a median 2% above those of a method in VASP, whose static constant erred by about 25% against measured oxides. That one was 1.6 to 1.8 times too high for five of nine films with much La or Zr, and only 0.4 to 0.6 of the four highest measured constants, those of Nb₂O₅, SrTa₂O₆, LaLuO₃ and a bismuth borate.", "electronic_dielectric_constant": 4.07, "static_dielectric_constant": 20.0, "mean_born_charges_e": {"Al": 3.07, "Hf": 4.89, "O": -2.31}}, "run_times": ["r²SCAN+rVV10 relaxation, perturbation theory with a field and Allen–Feldman sums in our DFT code (98 atoms): 587 s on 16 vCPUs (AMD EPYC)."]}